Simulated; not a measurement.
{"formula": "AgV2(PO4)3", "space_group": "R-3c", "property": "magnetic ground state among collinear orders", "method": {"name": "r²SCAN+U (U = 1 eV on V)", "program": "dft", "known_error": "On oxides and halides with a U in our tests, it told rightly whether a magnet has a net moment or is an antiferromagnet in 158 of 184, missed measured ordered moments by 0.3 μB on average, and gave an order to 10 of 11 that really have none. Its competing phases and elements may have used any of our builds. Put on one zero, their energies agreed within 0.13 meV per atom in nine of ten, but about one magnetic run in fifty ended in another state."}, "notes": ["The moments are spins alone, and a site's is that within a sphere whose radius is about 0.4 of its atom's shortest bond.", "A U can give moments to a compound with one d electron that really has none, as it does the metal SrVO₃, and VO₂, whose ions really pair."], "caution": "Some of these results are doubtful; see the notes after them.", "values": {"magnetic_order": "antiferromagnetic", "kind_of_order_is_decided_in_this_method": true, "net_moment_μB_per_formula_unit": 0.0, "site_moments_μB": {"V": [0.83, -0.83]}, "list_of_orders": [{"order": "the ground state's order (spins opposed in all of the V–V pairs at 4.54 Å and none at 4.97 Å)", "energy_meV_per_magnetic_atom": -4.2}, {"order": "spins opposed in all of the V–V pairs at 4.54 Å and 1/3 at 4.97 Å", "energy_meV_per_magnetic_atom": -3.7}, {"order": "spins opposed in all of the V–V pairs at 4.54 Å and half at 4.97 Å", "energy_meV_per_magnetic_atom": -3.4}, {"order": "spins opposed in all of the V–V pairs at 4.54 Å and 2/3 at 4.97 Å", "energy_meV_per_magnetic_atom": -2.7}, {"order": "parallel spins", "energy_meV_per_magnetic_atom": 0}]}, "structure": {"cell": {"a": 8.458, "c": 21.813}, "sites": [["Ag", "6b", 0, 0, 0], ["V", "12c", 0, 0, 0.146], ["P", "18e", 0.2863, 0, 0.25], ["O", "36f", 0.0281, 0.1914, 0.9099], ["O", "36f", 0.0287, 0.201, 0.1922]], "relaxed_in": "r²SCAN+U (U = 1 eV on V)", "starting_structure": "a guess, made by putting other elements into another crystal's structure, and relaxing or resizing it with learned potentials"}, "ground_state": {"method": "r²SCAN+U", "program": "dft", "energy_above_hull_meV_per_atom": 0}, "notes_on_the_results": {"notes": ["By their coarse meshes of k-points, the list's energies can be several meV off.", "Spins are opposed in all of the V–V pairs at 4.54 Å and in none at 4.97 Å. The spins form (101) layers 1.4 to 2.0 Å apart, two up and two down.", "This is the lowest state found from 13 collinear starts. The list's distances and energies, per V, are from rougher runs with fewer k-points, on the structure relaxed from parallel spins. With the full k-points, and relaxed only where that promised a gain, this state lies 4.2 meV per V below parallel spins. Relaxing this order promised next to no gain, so its structure is the one to which the parallel start relaxed. The list leaves out further states, from −2.1 up.", "The electrons with a U may settle in several states, and this is the lowest that a search found in this cell."]}}